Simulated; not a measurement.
{"formula": "K2Sn3Cl8", "space_group": "C2/m", "property": "orbital make-up of the electronic states", "method": {"name": "r²SCAN+rVV10, with Löwdin's projections of the states", "program": "our DFT code", "known_error": "In our tests on 61 crystals, our DFT code and VASP agreed within 0.05 eV on a centre and 1 point on a share nine times in ten, but another choice of orbitals often changes a share by 10 to 60% of itself, and typically moves a centre by 0.1 eV, or by 0.3 for an early metal's d and 0.7 for a metal's p."}, "notes": ["Our DFT code projects the states on free atoms' orbitals, made orthogonal by Löwdin's method, and our own script averages over energy, so counts and shares are approximate.", "A shell's centre is the mean energy of the middle 80% of its filled states, over all its element's atoms, and its marks are the means around their 10% and 90% points. Its count includes its share of the bonds, so a formally empty shell has one too.", "Energies are from the valence-band top, and states are counted down to −17 eV. A shell may have gaps between its marks, so its centre is a mean and needn't be a level. Weight in a distant band can pull a mark far out, and the centre too.", "The shares of the highest filled and the lowest empty state are means over any states that are degenerate with them. Those within 0.3 eV can differ, since a flatter band nearby can outweigh that state.", "The rest of the states lies in shells that aren't named, such as most elements' outer s, or in no orbital, as between the atoms. Most metals' empty p shells aren't projected on, so their neighbours' counts and shares take in part of that weight.", "These states are calculated without spin–orbit coupling, which would split Sn 5p.", "The remaining notes are on the crystal's structure and ground state.", "The gap of a halide in r²SCAN+rVV10 is typically 25 to 35% too narrow, by our tests."], "caution": "The crystal's structure or ground state is in some doubt; see the notes after the results.", "structure": {"cell": {"a": 15.206, "b": 7.679, "c": 7.366, "beta": 108.58}, "sites": [["K", "4i", 0.2653, 0, 0.8119], ["Sn", "2a", 0, 0, 0], ["Sn", "4h", 0, 0.2388, 0.5], ["Cl", "4i", 0.1354, 0, 0.3718], ["Cl", "4i", 0.3991, 0, 0.5668], ["Cl", "8j", 0.112, 0.2465, 0.8836]], "relaxed_in": "r²SCAN+rVV10", "starting_structure": "a calculated one from the Alexandria database"}, "values": {"filled_shells": {"K 3p": {"electrons_per_atom": 6.0, "centre_eV": -12.48, "lower_mark_eV": -12.5, "upper_mark_eV": -12.4}, "Sn 5s": {"electrons_per_atom": 1.9, "centre_eV": -4.45, "lower_mark_eV": -7.5, "upper_mark_eV": -0.1}, "Sn 5p": {"electrons_per_atom": 1.4, "centre_eV": null, "lower_mark_eV": null, "upper_mark_eV": -2.4}, "Cl 3p": {"electrons_per_atom": 5.5, "centre_eV": -2.47, "lower_mark_eV": -4.1, "upper_mark_eV": -1.1}}, "shares_within_0.3_eV_of_the_valence_band_top_percent": {"Cl 3p": 64, "Sn 5s": 32, "Sn 5p": 2, "the rest": 2}, "shares_within_0.3_eV_of_the_conduction_band_bottom_percent": {"Sn 5p": 66, "Cl 3p": 17, "Sn 5s": 4, "the rest": 12}, "shares_of_the_highest_filled_state_percent": {"Cl 3p": 65, "Sn 5s": 33, "the rest": 1}, "shares_of_the_lowest_empty_state_percent": {"Sn 5p": 69, "Cl 3p": 7, "the rest": 24}}, "ground_state": {"method": "r²SCAN+rVV10", "program": "our DFT code", "energy_above_hull_meV_per_atom": 74, "magnetic_order": "none"}, "notes_on_the_results": {"notes": ["Part of Sn 5p lies far down, among the s bands, which pull its lower mark down to −14.8 eV, and can pull its centre too, which comes out at −4.88 eV, so neither is given as a value.", "The highest energy at which K 3p holds most of the states is −12.39 eV, and the next band begins 5.60 eV above that.", "The remaining notes are on the crystal's structure and ground state.", "The crystal's relaxation moved far from the starting structure."]}, "run_times": {"this_property": ["Our DFT code, r²SCAN+rVV10 single point with density of states (13 atoms, 4×4×4 k-mesh, 8×8×8 k-mesh for the density of states): 75 s on 16 vCPUs (Intel Xeon)."]}}